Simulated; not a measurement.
{"formula": "Cs3AgSe2", "space_group": "R-3c", "property": "effective masses", "method": {"name": "r²SCAN+rVV10 without spin–orbit coupling or phonons, as the bare bands' conductivity masses, averaged over each edge's carriers at 300 K", "program": "The DFT code and BoltzTraP2 26.3.1", "known_error": "In our tests against HSE06 with spin–orbit coupling, r²SCAN's mean masses were 8% off for the electrons of 12 semiconductors and 13% off for the holes of nine, which were mostly too light."}, "notes": ["A carrier's mass is the harmonic mean over directions.", "The distance to the next band is the least at one k-point, among the states within 0.1 eV of the edge.", "Spin–orbit coupling splits a degenerate valence top, and can make the holes' density-of-states mass lighter.", "The remaining notes are on the crystal's structure and ground state.", "r²SCAN+rVV10 puts Cu's and Ag's filled d levels too high, so such a compound's gap is typically 0.6 to 1.1 eV too narrow, and can close."], "values": {"electron_mass_mₑ": 0.39, "electron_masses_by_direction_mₑ": {"in the ab plane": 0.49, "along c": 0.28}, "electron_density_of_states_mass_mₑ": 0.4, "effective_density_of_conduction_states_at_300_K_per_cm3": 6.3e+18, "conduction_bottom_at": "Γ", "distance_to_the_next_conduction_band_eV": 1.03, "hole_mass_mₑ": 2.8, "hole_masses_by_direction_mₑ": {"in the ab plane": 2.8, "along c": 2.8}, "hole_density_of_states_mass_mₑ": 4.0, "effective_density_of_valence_states_at_300_K_per_cm3": 2e+20, "valence_top_at": "Γ", "distance_to_the_next_valence_band_eV": 0.0}, "structure": {"cell": {"a": 9.68, "c": 19.349}, "sites": [["Cs", "18e", 0.2811, 0, 0.25], ["Ag", "6b", 0, 0, 0], ["Se", "12c", 0, 0, 0.1266]], "relaxed_in": "r²SCAN+rVV10", "starting_structure": "a calculated one, made by putting other elements into a structure from the Materials Project or the Crystallography Open Database and relaxing it with the learned potential PET-OMat"}, "ground_state": {"method": "r²SCAN+rVV10", "program": "dft", "energy_above_hull_meV_per_atom": 0, "magnetic_order": "none"}, "notes_on_the_results": {"notes": ["Two bands meet at the valence top, to within 5 meV."]}, "run_times": {"this_property": ["r²SCAN+rVV10 single point with band energies (12 atoms, 3×3×3 k-mesh, bands at 19 k-points): 15 s on 4 vCPUs (Intel Xeon).", "r²SCAN+rVV10 single point with band energies, 5 runs (12 atoms, 3×3×3 k-mesh): from 11 s (bands at 41 k-points) to 46 s (bands at 320 k-points) on 16 vCPUs (Intel Xeon), summing to 2.5 min.", "BoltzTraP2, band interpolation and Boltzmann transport (12 atoms, 5 bands, 233 irreducible k-points): 10 s on 4 vCPUs (AMD EPYC).", "Together these used 41 vCPU-minutes."]}}